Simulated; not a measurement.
{"formula": "NiGa2O4", "space_group": "Imma", "property": "surface energy and band edges", "of": {"face": "(1 1 0)", "termination": "half a plane of Ga, with NiGaO4 at 1.03 Å beneath it as cut"}, "method": {"name": "r²SCAN+U (U = 2.4 eV on Ni) on a slab, with HSE06 for the band edges that are marked so", "program": "dft", "known_error": "Magnets with a gap are untested, and on ten faces of other crystals ionisation energies were on average 0.8 eV too low in r²SCAN and 0.4 eV off in HSE06, and up to 1.7 and 1.1 too low. No slab in those tests had a U."}, "notes": ["The slab was started in the crystal's magnetic order, and no other was tried at the face.", "The band edges are the crystal's own, and leave out the face's states in the gap.", "The moments are sizes, for each element's outermost atoms, however deep those lie. Each is within a sphere whose radius is about 0.4 of its atom's shortest bond, so a change in that bond at the face changes the value by that alone.", "The cut leaves half of one plane on each side, and a face that ends in a whole plane can have very different values.", "The cut breaks 11.7 Ga–O (1.86 to 2.01 Å) and 5.9 Ni–O (2.04 Å) bonds per nm², for the two new faces together.", "With a U, the d or f electrons at a face may have several states, and no other was sought.", "The slab is bare and stoichiometric. A learned potential (PET-OMat) chose its cut and starting positions, from which r²SCAN+U relaxed it, with its middle held. A reconstruction may have been missed.", "The remaining notes are on the crystal's structure and ground state.", "In our tests on oxides of divalent Mn or Ni, the gap in r²SCAN with a U was mostly too narrow, by up to 1.8 eV.", "r²SCAN+U can choose the wrong magnetic order, or give one to a crystal that really has none."], "caution": "Some of these results are doubtful; see the notes after them.", "values": {"surface_energy_J_per_m2": 1.61, "ionisation_energy_eV": 5.98, "electron_affinity_eV": 3.94, "ionisation_energy_hse06_eV": 6.66, "electron_affinity_hse06_eV": 3.54, "gap_at_face_eV": 1.78, "filled_surface_states_above_valence_top_eV": 0.27, "tensile_surface_stress_averaged_over_directions_N_per_m": -0.1, "outer_atoms_move_out_from_slab_middle_A": {"Ga": -0.89}, "moment_within_spheres_of_topmost_atoms_μB": {"Ni": 1.63}, "their_moment_within_spheres_in_the_crystal_μB": {"Ni": 1.69}}, "structure": {"cell": {"a": 5.79, "b": 5.909, "c": 8.256}, "sites": [["Ni", "4c", 0.25, 0.25, 0.25], ["Ga", "4a", 0, 0, 0], ["Ga", "4e", 0, 0.25, 0.6328], ["O", "8h", 0, 0.0066, 0.2369], ["O", "8i", 0.2352, 0.25, 0.0005]], "relaxed_in": "r²SCAN+U (U = 2.4 eV on Ni)", "starting_structure": "a calculated one from the Materials Project", "slab": {"atoms": 140, "thickness_A": 20.7, "surface_cell": {"a": 8.26, "b": 8.27, "gamma": 90.0}}}, "ground_state": {"method": "r²SCAN+U", "program": "dft", "energy_above_hull_meV_per_atom": 6, "magnetic_order": "antiferromagnetic"}, "notes_on_the_results": {"notes": ["Relaxing forms new Ga–O bonds of 1.98 Å in place of severed ones.", "It moves Ga atoms by up to 1.2 Å, so the values are of a face that has rearranged, and may no longer end as it was cut.", "The remaining notes are on the crystal's structure and ground state.", "The crystal lies 6 meV per atom above another structure of this formula, one from OQMD in space group P4_122."]}, "run_times": {"this_property": ["The learned potential PET-OMat, first guess at the structure, which DFT may not use (28 atoms): 11 s on 4 vCPUs (AMD EPYC).", "The learned potential PET-OMat, screening and relaxations of candidate slabs, 4 runs: from 2.2 min (at most 96 atoms, 1 face) to 5.8 min (at most 200 atoms, 6 faces) on 16 vCPUs (AMD EPYC), summing to 14 min.", "r²SCAN+U relaxation in a fixed cell (56 atoms, 9 k-points, spin-polarised, cell with vacuum, 4 steps): 3.0 min on 4 vCPUs (Intel Xeon 6975P-C).", "r²SCAN+U relaxation in a fixed cell (84 atoms, 4 k-points, spin-polarised, cell with vacuum, 5 steps): 6 s on one H100 GPU.", "r²SCAN+U single point, 3 runs (spin-polarised): from 34 s (28 atoms, 54 k-points) to 3.0 min (56 atoms, 16 k-points, cell with vacuum) on 4 vCPUs (Intel Xeon), summing to 4.3 min.", "r²SCAN+U single point (84 atoms, 9 k-points, spin-polarised, cell with vacuum): 6 s on one H100 GPU.", "r²SCAN+U relaxation in a fixed cell, 4 runs (spin-polarised, cell with vacuum): from 69 s (84 atoms, 6 k-points, 4 steps) to 3.3 min (140 atoms, 6 k-points, 4 steps) on 16 vCPUs (AMD EPYC), summing to 9.0 min.", "r²SCAN+U single point, 7 runs (spin-polarised, cell with vacuum): from 31 s (56 atoms, 9 k-points) to 4.4 min (140 atoms, 9 k-points) on 16 vCPUs (AMD EPYC), summing to 13 min.", "r²SCAN+U single point (28 atoms, 40 k-points, spin-polarised): 29 s on 4 vCPUs (AMD EPYC).", "r²SCAN+U single point with band energies, 3 runs (spin-polarised, cell with vacuum): from 4.2 min (84 atoms, 16 k-points, bands at 28 k-points) to 9.1 min (140 atoms, 9 k-points, bands at 20 k-points) on 16 vCPUs (AMD EPYC), summing to 20 min.", "r²SCAN+U single point with band energies (28 atoms, 24 k-points, bands at 1 k-point, spin-polarised): 18 s on 4 vCPUs (AMD EPYC).", "HSE06 single point (28 atoms, 24 k-points, spin-polarised): 40 s on 16 vCPUs (Intel Xeon).", "HSE06 single point, 3 runs (spin-polarised, cell with vacuum): from 3.3 min (56 atoms, 9 k-points) to 11 min (84 atoms, 6 k-points) on 16 vCPUs (AMD EPYC), summing to 19 min.", "Together these used 21 vCPU-hours and 12 s of an H100.", "These runs were for 3 cuts of its faces together."]}}